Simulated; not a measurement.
{"formula": "VRh2Cu", "space_group": "Pmmn", "property": "electric field gradients and quadrupole couplings", "method": {"name": "r²SCAN", "program": "dft", "known_error": "In our tests on 74 crystals, 83 quadrupole couplings of various elements lay typically 10% from the measured ones, and within 25% four times in five, though small ones can be far off."}, "notes": ["The gradients are for atoms at rest. Vzz is the tensor's principal value of largest size. A coupling is the size of eQVzz/h, for the isotope's tabulated quadrupole moment Q (Stone, IAEA, INDC(NDS)-0833, 2021)."], "caution": "Some of these results are doubtful; see the notes after them.", "values": {"sites": {"V": {"Vzz_1e21_V_per_m2": 0.45, "asymmetry": 0.68, "isotope": "51V", "quadrupole_coupling_size_MHz": 0.571, "highest_NQR_line_MHz": 0.116}, "Rh": {"Vzz_1e21_V_per_m2": -3.94, "asymmetry": 0.1}, "Cu": {"Vzz_1e21_V_per_m2": 0.48, "asymmetry": 0.65, "Vzz_axis": "along b (towards a neighbouring V)", "isotope": "63Cu", "quadrupole_coupling_size_MHz": 2.53, "highest_NQR_line_MHz": 1.35}}}, "structure": {"origin_choice": 2, "cell": {"a": 4.221, "b": 5.64, "c": 4.346}, "sites": [["V", "2a", 0.25, 0.25, 0.1991], ["Rh", "4e", 0.25, 0.0013, 0.7074], ["Cu", "2b", 0.25, 0.75, 0.1988]], "relaxed_in": "r²SCAN", "starting_structure": "a calculated one from the Alexandria database"}, "ground_state": {"method": "r²SCAN", "program": "dft", "energy_above_hull_meV_per_atom": 0, "magnetic_order": "none"}, "notes_on_the_results": {"notes": ["By Löwdin's projections, Cu's d orbitals hold 9.69 electrons, and dxy + dx²−y² − (dxz + dyz)/2 − dz² is +0.01, with z along the axis of Vzz. These counts move charge from anions to cations, so they compare only between sites with like neighbours, and to about 0.03 electron. A positive imbalance makes Vzz more positive, but uneven p orbitals, which aren't counted, often outweigh it.", "At V and Rh, a coarser mesh of k-points may change the gradient by up to a quarter, or by 0.04 × 10²¹ V/m² where it is small."]}, "run_times": {"this_property": ["r²SCAN single point with electric field gradients, 2 runs (8 atoms): 14 s (1,760 k-points) and 25 s (3,840 k-points) on 16 vCPUs (AMD EPYC).", "r²SCAN single point (8 atoms, 864 k-points): 40 s on 4 vCPUs (AMD EPYC).", "Together these used 13 vCPU-minutes."]}}